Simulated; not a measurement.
{"formula": "SrCo2GeN", "space_group": "Cmcm", "property": "surface energy and work function", "of": {"face": "(1 1 2)", "termination": "Co, with Ge at 0.11 Å beneath it as cut"}, "method": {"name": "r²SCAN on a slab", "program": "dft", "known_error": "In our r²SCAN tests on four faces of Fe and Ni, work functions were 0.25 to 1.0 eV too low, and Fe's mean surface energy matched measurement; other magnets' are untested."}, "notes": ["The slab was started in the crystal's magnetic order, and no other was tried at the face.", "The surface stress is rough: in our test on one face of a metal, it went from 0.8 to 1.9 N/m with the mesh and the thickness.", "The moments are sizes, for each element's outermost atoms, however deep those lie. Each is within a sphere whose radius is about 0.4 of its atom's shortest bond, so a change in that bond at the face changes the value by that alone.", "The cut breaks 17.1 Sr–Co (3.11 to 3.45 Å), 10.3 Co–Ge (2.46 to 2.48 Å), 6.9 Sr–N (2.66 Å), 3.4 Co–Co (2.65 Å) and 3.4 Sr–Ge (3.10 Å) bonds per nm², for the two new faces together.", "The slab is bare and stoichiometric. A learned potential (PET-OMat) chose its cut and starting positions, from which r²SCAN relaxed it. A reconstruction may have been missed, and no other thickness was tried.", "The remaining notes are on the crystal's structure and ground state.", "r²SCAN can give a metal moments that are too large, or that the real one lacks, and can choose the wrong order.", "r²SCAN puts the magnetic metals Cr, Fe and Co too low in energy beside many of their compounds, so this crystal's energy above the hull may be too high."], "values": {"surface_energy_J_per_m2": 1.03, "work_function_eV": 3.39, "tensile_surface_stress_averaged_over_directions_N_per_m": 0.6, "outer_atoms_move_out_from_slab_middle_A": {"Co": -0.29}, "moment_within_spheres_of_topmost_atoms_μB": {"Co": 1.19}, "their_moment_within_spheres_in_the_crystal_μB": {"Co": 1.26}}, "structure": {"cell": {"a": 3.903, "b": 10.912, "c": 6.89}, "sites": [["Sr", "4c", 0, 0.449, 0.25], ["Co", "8f", 0, 0.1574, 0.0575], ["Ge", "4c", 0, 0.7279, 0.25], ["N", "4a", 0, 0, 0]], "relaxed_in": "r²SCAN", "starting_structure": "a calculated one from the Alexandria database", "slab": {"atoms": 100, "thickness_A": 12.6, "surface_cell": {"a": 10.41, "b": 11.59, "gamma": 75.4}}}, "ground_state": {"method": "r²SCAN", "program": "dft", "energy_above_hull_meV_per_atom": 38, "magnetic_order": "antiferromagnetic"}, "run_times": {"this_property": ["The learned potential PET-OMat, first guess at the structure, which DFT may not use (20 atoms): 7 s on 4 vCPUs (AMD EPYC).", "The learned potential PET-OMat, screening and relaxations of candidate slabs, 4 runs: from 35 s (at most 96 atoms, 1 face) to 2.8 min (at most 96 atoms, 9 faces) on 16 vCPUs (Intel Xeon), summing to 7.1 min.", "r²SCAN relaxation in a fixed cell, 4 runs (spin-polarised, cell with vacuum): from 2.3 min (60 atoms, 24 k-points, 5 steps) to 6.2 min (100 atoms, 16 k-points, 5 steps) on 16 vCPUs, summing to 15 min.", "r²SCAN single point, 7 runs (spin-polarised): from 32 s (20 atoms, 680 k-points) to 12 min (100 atoms, 30 k-points, cell with vacuum) on 16 vCPUs, summing to 23 min.", "Together these used 12 vCPU-hours.", "These runs were for 4 cuts of its faces together."]}}